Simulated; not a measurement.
{"formula": "Ge", "space_group": "P6_3/mmc", "property": "point defect", "of": {"defect": "Sb on Ge's site"}, "method": {"name": "HSE06 supercell at one k-point, with the atoms held where r²SCAN left them after a search in PBEsol, and corrected for its size", "program": "VASP 6.6.1, with our DFT code for the band gap and the permittivities, and pydefect 0.10.1 for the correction", "known_error": "Twenty donors' levels were 0.13 eV from measured ones on average, but the eight deeper than 0.1 eV were 0.3 off and the worst 1.2; those tests had no host whose gap r²SCAN closes."}, "notes": ["A shallow level's depth isn't the hybrid's own, since the model takes its mass and permittivity from the study in r²SCAN."], "caution": "Some of these results are doubtful; see the notes after them.", "structure": {"cell": {"a": 3.996, "c": 6.603}, "sites": [["Ge", "4f", "1/3", "2/3", 0.063]], "relaxed_in": "r²SCAN", "starting_structure": "a calculated one from the Materials Project"}, "values": {"host_band_gap_eV": 0.39, "stable_charges": [1, 0], "further_charges_may_be_stable": true, "transition_levels": [{"charges": "+1/0", "above_valence_band_eV": 0.39, "below_conduction_band_eV": 0.0, "kind": "shallow donor"}]}, "measured": ["Measured on Ge (Fd-3m): defect level below the conduction band 9.6 meV, or 0.0096 eV (for Sb, donor, approximate).", "Measured on Ge (phase not stated): defect level below the conduction band 0.0097 eV (for Sb, 50 to 200 K, donor, electrical measurement).", "Measured on Ge (Fd-3m): defect level below the conduction band 9.6 meV (for Sb, donor ground state).", "Measured on Ge (diamond, Fd-3m): defect level below the conduction band 0.01 eV (for Sb, shallow donor).", "Measured on Ge (Fd-3m): defect level below the conduction band 9.6 meV, or 0.0096 eV (for Sb, donor ground state).", "Measured on Ge (Fd-3m): defect level below the conduction band 9.6 meV (for Sb, donor, approximate)."], "ground_state": {"method": "r²SCAN", "program": "our DFT code", "energy_above_hull_meV_per_atom": 16, "magnetic_order": "none"}, "notes_on_the_results": {"notes": ["Charges from +1 to −1 were calculated, in a supercell of 48 atoms whose images lie 10.4 Å apart. There, at one mean-value k-point, away from Γ, VASP relaxed ten defect structures with PBEsol, and then, with r²SCAN, the best at each charge that the defect held. A relaxation stops, often at its first step in the second functional, once it is predicted to gain under 4 meV more in the first or 8 meV in the second, and that gain is counted. One that runs out of steps may have up to 50 meV left. The size correction (after Kumagai and Oba) uses a static permittivity of 13.9 to 15.6 by axis, from our DFT code's perturbation theory with r²SCAN. That functional gives this crystal a direct gap of only 0.10 eV, so the permittivity is a rough one, from a coarse k-mesh that avoids the points of high symmetry.", "VASP then ran HSE06 on two of the defect's structures and on the perfect cell, with the atoms held. Those are the states that were stable in r²SCAN or might become so, and the hybrid hasn't tested any other charge. The valence-band top is the perfect cell's highest level, moved by r²SCAN's step from its k-point to the true top, and the gap of 0.4 eV is HSE06's by our DFT code.", "As the Fermi level rises through the gap, the defect's charge goes from +1 to 0. (+1/0) is shallow: no deeper state of its electron was found, and a hydrogen-like model with a calculated band mass of 0.12 free-electron masses binds it by under 0.01 eV. No negative state was found to be stable in the gap.", "Counting from the valence-band top, the study from r²SCAN's energies, in the same gap, has (+1/0) shallow, under 0.01 eV from the conduction-band bottom by a hydrogen-like model.", "At a charge of +1, it has 4 Ge at 2.63 Å, where Ge had 4 Ge at 2.46 Å.", "In HSE06 some of the charge is in a band at a charge of 0, so that state is left out.", "These further numbers aren't settled. A state at a charge of 0 isn't counted, since some of the charge is in a band. If it is counted, then by HSE06's own states, at +1 and 0, (+1/0) lies 0.43 eV inside the conduction band. The energy of so spread an electron depends on the cell. At its one k-point, the perfect crystal's lowest empty level lies 0.74 eV above the conduction-band bottom, and the electron gains up to 0.12 eV by exchange with itself.", "A DX centre isn't ruled out, since the search has missed that deep state of charge −1 in other such donors. With so narrow a gap in r²SCAN the bands are far from parabolic, so the band mass is rough, and so is a shallow level's depth. Only the nearest neighbours are listed, so longer bonds may be left out.", "The remaining notes are on the crystal's structure and ground state.", "Another structure of this formula, a measured one (COD 9011999) in space group Fd-3m, lies 15 meV per atom below the crystal.", "In r²SCAN, a gap as narrow as this crystal's is often half the real one, or less."]}, "run_times": {"this_property": ["Our DFT code, r²SCAN single point, 2 runs (4 atoms): 5 s (144 k-points) and 12 s (2,890 k-points) on 4 vCPUs (AMD EPYC).", "Our DFT code, HSE06 single point with band energies, 3 runs (4 atoms, 196 k-points): from 17 s (bands at 1 k-point) to 19 s (bands at 3 k-points) on 16 vCPUs (AMD EPYC), summing to 55 s.", "Our DFT code, r²SCAN single point with band energies (4 atoms, 320 k-points, bands at 4 k-points): 4 s on 4 vCPUs (AMD EPYC).", "Our DFT code, r²SCAN DFPT permittivity and Born charges with their ground state (4 atoms, 144 k-points): 2.2 min on 4 vCPUs (AMD EPYC).", "Our DFT code, r²SCAN DFPT Γ-point phonons with their ground state (4 atoms, 144 k-points): 3.0 min on 4 vCPUs (AMD EPYC).", "pydefect, finite-size charge corrections, 10 runs: 2 s each on 4 vCPUs (AMD EPYC), summing to 20 s.", "Its runs, timed or not, include those on the perfect crystal, and the semilocal search for the defect's structures."]}}